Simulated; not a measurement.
{"formula": "Zr2In3", "space_group": "Fdd2", "property": "Bader charges", "method": {"name": "r²SCAN, with Bader's analysis of the density", "program": "our DFT code", "known_error": "In our tests on over 100 crystals, our DFT code's and VASP's mean charges of an element differed by 0.01 e in the median, and by about 0.3 e at most, in perchlorates, where our DFT code's match a calculation with all the electrons."}, "notes": ["A Bader charge is not an oxidation state: in a salt it's usually smaller, and in an alloy it also counts how the atoms share the space.", "Our own script averages the atoms' charges, and gives any maximum of the density on a bond between two like atoms of a non-metal or metalloid to those atoms.", "Electrons between the atoms, as in an electride, count as an atom's unless the density has a maximum there."], "values": {"mean_charges_e": {"Zr": 1.13, "In": -0.75}, "mean_basin_volumes_Å3": {"Zr": 18.1, "In": 25.0}}, "structure": {"cell": {"a": 10.306, "b": 14.66, "c": 5.898}, "sites": [["Zr", "16b", 0.0559, 0.1979, 0], ["In", "8a", 0, 0, 0.0979], ["In", "16b", 0.0624, 0.109, 0.5197]], "relaxed_in": "r²SCAN", "starting_structure": "a calculated one from the Alexandria database"}, "ground_state": {"method": "r²SCAN", "program": "our DFT code", "energy_above_hull_meV_per_atom": 34, "magnetic_order": "none"}, "notes_on_the_results": {"notes": ["The remaining notes are on the crystal's structure and ground state.", "The crystal lies 34 meV per atom above another structure of this formula, one from Alexandria in space group P4/m."]}, "run_times": {"this_property": ["Our DFT code, r²SCAN single point with Bader charges (10 atoms, 480 k-points): 77 s on 4 vCPUs (Intel Xeon)."]}}